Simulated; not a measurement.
{"material": "amorphous Al₆₅Pb₂₅Si₁₀ oxide", "nominal_atomic_percent": {"Al": 26.8, "O": 58.76, "Pb": 10.31, "Si": 4.12}, "how_its_cells_were_made": "The learned potential PET-MAD-S 1.6 cooled 6 melts of about 97 atoms (starting temperature 3300 to 3900 K) at 72 to 85 K/ps, with its pressure corrected to DFT's, to 45% of their starting temperature, and then to 300 K in a few ps. VASP, in r²SCAN+rVV10 without spin, then relaxed each glass's atoms and volume at 0 K. Springs kept the hot anions from pairing. So fast a quench leaves more disorder than a real glass has, and the composition may really crystallise or unmix.", "cells": 6, "density": {"method": "The volume that VASP's r²SCAN+rVV10 gave after the learned potential's quench.", "known_error": "It was 4% from the measured density (root mean square) in 45 oxide glasses and dense films.", "g_per_cm3": 4.7}, "thermal_conductivity": {"method": "Calculated by the harmonic theory of Allen and Feldman, in r²SCAN+rVV10 without spin, by our plane-wave PAW DFT code. That relaxed each cell's atoms again at its volume, to 0.003 eV/Å, and found its force constants by perturbation theory, at 500 eV and Γ. They were interpolated to 4×4×4 wavevectors, with the long-ranged forces of the Born charges. A mode's diffusivity sums its couplings to the others by the heat flux, and we gave that sum's delta function a Gaussian's standard deviation of 1.3 to 1.4 meV, which is four spacings of the lower half of the modes. The modes have Bose–Einstein statistics, and the structure is frozen at every temperature. Anharmonicity, the long free paths of sound waves, any electrons' heat and a film's interfaces are left out.", "known_error": "It usually reads low, and it failed its check on films. For about 55 bulk oxide glasses at room temperature, it gave a median 0.8 of the measured value, and 0.65 to 1.1 for eight in ten. About a quarter of those were measured as diffusivities, which we multiplied by our own heat capacities. For 19 oxide and nitride films the median was 0.8 too, but that range was 0.5 to 1.6, and it predicted the changes between one laboratory's films no better than assuming none. In–Zn and In–Ga–Zn oxides read 0.45 to 0.75, and no oxide of Hf or Zr could be checked. Other temperatures are nearly unchecked, and the cold values can be much lower still, as Si₃N₄'s was at 100 K.", "numerical_tests": "In tests on three to fourteen oxide cells each, other k-points, a higher cutoff or HSE06 moved the value at 300 K by under 2%. Twice the atoms moved Al₂O₃'s by 2%, and SiO₂'s by −1 ± 8%. VASP's force constants, with our own sum, agreed within 3% in two cells.", "at_300_k_w_per_m_k": 0.773, "its_standard_error_over_the_cells": 0.02, "by_cell_at_300_k_w_per_m_k": {"1": 0.759, "2": 0.72, "3": 0.752, "4": 0.838, "5": 0.842, "6": 0.728}, "thermal_diffusivity_at_300_k_mm2_per_s": 0.376, "by_temperature_w_per_m_k": {"100 K": 0.34, "150 K": 0.503, "200 K": 0.623, "250 K": 0.71, "300 K": 0.773, "400 K": 0.854, "500 K": 0.9, "600 K": 0.928}}, "minimum_thermal_conductivity": {"method": "Cahill and Pohl's formula, for comparison, with the speeds of sound from Voigt's averages of VASP's r²SCAN+rVV10 elastic constants. For those a learned potential proposed how the ions follow a strain.", "known_error": "For about 75 oxides and nitrides, the value at 300 K was a median 1.0 times the measured one, and 0.7 to 1.6 for eight in ten. Such cells' Young's moduli average about a fifth under the measured ones, so the speeds are probably a tenth low.", "longitudinal_and_transverse_speeds_km_per_s": [4.71, 2.55], "at_300_k_w_per_m_k": 0.86, "at_high_temperature_w_per_m_k": 0.95}, "thermodynamics": {"method": "Our harmonic sums over the same r²SCAN+rVV10 modes of our DFT code, at constant volume.", "known_error": "They weren't checked against measurements. They leave out anharmonicity, expansion, the glass transition and the configurational entropy.", "heat_capacity_j_per_g_k": {"100 K": 0.177, "150 K": 0.262, "200 K": 0.333, "250 K": 0.391, "300 K": 0.437, "400 K": 0.501, "500 K": 0.541, "600 K": 0.566}, "vibrational_entropy_at_300_k_j_per_k_and_mole_of_atoms": 18.3, "zero_point_energy_mev_per_atom": 81.7}, "vibrations": {"method": "Our sums over the same harmonic r²SCAN+rVV10 modes and Allen–Feldman diffusivities of our DFT code, with the cells pooled. A participation ratio is 1 where all atoms share a mode's energy equally.", "known_error": "They weren't checked against measurements. In four cells of various glasses, VASP's wavenumbers agreed within about 5 cm⁻¹ (root mean square). So small a cell describes the lowest band poorly, and overstates a localised mode's participation ratio.", "columns": ["per cent of the modes", "their mean diffusivity in mm²/s", "per cent of the conductivity at 300 K", "their mean participation ratio at Γ", "per cent of the infrared intensity at Γ, by the Born charges of every cell"], "by_wavenumber_per_cm": {"0 to 100": [11.3, 0.316, 13.7, 0.11, 1.7], "100 to 200": [13.0, 0.471, 22.5, 0.43, 3.4], "200 to 300": [13.6, 0.493, 23.2, 0.45, 5.0], "300 to 400": [13.1, 0.434, 17.6, 0.44, 7.9], "400 to 500": [10.3, 0.35, 9.7, 0.41, 9.0], "500 to 600": [8.6, 0.271, 5.2, 0.32, 11.0], "600 to 700": [9.2, 0.253, 4.3, 0.29, 17.0], "700 to 800": [7.6, 0.189, 2.1, 0.19, 18.1], "800 to 900": [6.1, 0.158, 1.1, 0.13, 12.8], "900 to 1000": [4.8, 0.122, 0.5, 0.09, 8.3], "1000 to 1100": [2.0, 0.083, 0.1, 0.05, 4.7], "1100 to 1200": [0.5, 0.047, 0.0, 0.03, 1.3]}}, "dielectric_response": {"method": "Perturbation theory in r²SCAN+rVV10 by our DFT code, on a shifted 2×2×2 mesh, with the ions' part from the harmonic modes at Γ. One soft mode can dominate that part in a cell, so these are medians over every cell.", "known_error": "These weren't themselves checked against measurements. In 356 oxide cells both constants were a median 2% above those of a method in VASP, whose static constant erred by about 25% against measured oxides. That one was 1.6 to 1.8 times too high for five of nine films with much La or Zr, and only 0.4 to 0.6 of the four highest measured constants, those of Nb₂O₅, SrTa₂O₆, LaLuO₃ and a bismuth borate.", "electronic_dielectric_constant": 3.26, "static_dielectric_constant": 11.5, "mean_born_charges_e": {"Al": 2.73, "O": -1.96, "Pb": 2.8, "Si": 3.16}}, "run_times": ["r²SCAN+rVV10 relaxation, perturbation theory with a field and Allen–Feldman sums in our DFT code, 6 runs (97 atoms): 368 to 507 s each on 16 vCPUs (AMD EPYC)."]}